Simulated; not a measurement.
{"series": "Ni(CH3CH(CH3)NC(CH2)NCH(CH3)CH3)(iPr-amd)* (iPr-amd is N,N'-diisopropylacetamidinate, C8H17N2), on the clean faces of conductors", "what_changes": "the face", "about": "These values are gathered from the members' own records, and the series may have further members that aren't given here. A pair of members is compared in the methods that have both. The methods disagree on it if two put it in opposite orders, each by more than any stated margin, and it's otherwise too close to tell if one is within that margin. Signs are counted likewise. A percentage is null where the mean size is within the margin. Agreement between methods doesn't show that they're right.", "quantities": [{"quantity": "the energy of Ni(solid) + 16 CH4(g) + 4 NH3(g) → Ni(CH3CH(CH3)NC(CH2)NCH(CH3)CH3)(iPr-amd)* + 21.5 H2(g), in eV", "methods_and_checks": ["Plane-wave PAW DFT. rev-vdW-DF2 made the structures and vibrations, from starts that learned potentials proposed, and r²SCAN+rVV10, optB88-vdW and RPBE are single points on those structures. optB88-vdW is close kin to rev-vdW-DF2, so their agreement shows little, and RPBE has no dispersion, so it binds large fragments too weakly. A star marks what is adsorbed. Each fragment is alone in its cell on a clean face, where a film that grows is crowded and rough. Energies are electronic, with no zero-point energy unless they say so. Against 9 binding energies of H, O and small molecules on Ru, Rh and Ir, derived from measurements, the mean absolute error was 0.33 eV (29% of the mean size) in rev-vdW-DF2, 0.49 (43%) in r²SCAN+rVV10, 0.33 (29%) in optB88-vdW and 0.29 (25%) in RPBE. In rev-vdW-DF2, all of them were too strong. RPBE's error is mostly that of NH₃ and two alkanes, which it binds too weakly or not at all. In rev-vdW-DF2, 7 differences between them of over 0.2 eV (0.61 on average) were 25% off, and 100% had the right sign. So rev-vdW-DF2 missed our pass mark (0.2 eV and 25%, with differences under 50% off and 85% right in sign). Trends between faces are barely tested. No measured case had a halogen, a precursor or a large ligand, or was on Mo or a compound. In all 26 whole reactions that were checked against tabulated enthalpies (of metal halides, carbonyls and RuO₄), all four methods put the way from the gaseous precursor to the film too far uphill, by a mean 1.6 to 1.9 eV a molecule (47% to 57% of the mean size). Their spread doesn't show this error, and how it's shared among the steps is unknown."], "members": [{"member": "NiSi(111)", "note": "In DFT 1 of its 5 starts didn't stay whole, and the lowest of those became Ni(iPr-amd)* + CH3CH(CH3)NC(CH2)NCH(CH3)CH3*, so this minimum may be a high and short-lived one, whose energy is no guide to how strongly the face binds it.", "rev-vdW-DF2": 10.86, "r²SCAN+rVV10": 12.26, "optB88-vdW": 10.38, "RPBE": 18.03}, {"member": "NiSi₂(111)", "rev-vdW-DF2": 11.61, "r²SCAN+rVV10": 13.2, "optB88-vdW": 11.11, "RPBE": 18.64}], "agreement": {"margin": 0.05, "all methods but RPBE": {"on_each_member's_sign": {"agree": 2, "disagree": 0}, "on_each_pair's_order": {"agree": 1, "disagree": 0}}, "all methods": {"on_each_member's_sign": {"agree": 2, "disagree": 0}, "on_each_pair's_order": {"agree": 1, "disagree": 0}}, "r²SCAN+rVV10 against rev-vdW-DF2": {"on_each_member's_sign": {"agree": 2, "disagree": 0}, "on_each_pair's_order": {"agree": 1, "disagree": 0}, "mean_difference": 1.5, "mean_absolute_difference_as_percent_of_the_mean_size": 13.3, "mean_absolute_difference_in_changes_between_members_as_percent_of_their_mean_size": 25.3}, "optB88-vdW against rev-vdW-DF2": {"on_each_member's_sign": {"agree": 2, "disagree": 0}, "on_each_pair's_order": {"agree": 1, "disagree": 0}, "mean_difference": -0.49, "mean_absolute_difference_as_percent_of_the_mean_size": 4.4, "mean_absolute_difference_in_changes_between_members_as_percent_of_their_mean_size": 2.7}, "RPBE against rev-vdW-DF2": {"on_each_member's_sign": {"agree": 2, "disagree": 0}, "on_each_pair's_order": {"agree": 1, "disagree": 0}, "mean_difference": 7.1, "mean_absolute_difference_as_percent_of_the_mean_size": 63.2, "mean_absolute_difference_in_changes_between_members_as_percent_of_their_mean_size": 18.7}}}]}